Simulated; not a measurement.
{"formula": "Ho2Te5O13", "space_group": "P-1", "property": "refractive index and optical absorption", "method": {"name": "r²SCAN+rVV10 by independent particles, moved to HSE06's gap, without excitons, local fields, phonons or spin–orbit coupling", "program": "our DFT code", "known_error": "We have no test with 4f electrons held in the core, and in our tests on 54 other crystals with direct gaps over 1.2 eV, it missed the refractive index measured below the gap by 3% on average."}, "notes": ["Local fields would lower the index and the absorption most for light polarised perpendicular to its layers. In our tests on four layered semiconductors, that index less the one within the layers was 0.2 to 0.6 too high, so a large birefringence may be half the real one, and a small one many times too small or of the wrong sign. If p, d or f levels of Te form a band edge, spin–orbit coupling mixes them, which can brighten a weak or forbidden transition, though not one that parity forbids, and can shrink the spread between polarisations. The 4f electrons of Ho are held in the core, so every transition from or to them is missing, and the real crystal can absorb light below these onsets.", "Coordinates of k are in the reciprocal axes of the conventional cell.", "The remaining notes are on the crystal's structure and ground state.", "Ho is calculated as trivalent, with its 4f electrons held in the core, so their moment and levels are left out. Its PAW file is pslibrary's, regenerated with an added f projector that was set by agreement with VASP.", "The gap in r²SCAN+rVV10 is usually too narrow, but the 4f levels that are left out, above all Pr's and Tb's, can really lie inside a wide gap, and make the real one narrower still.", "The ground state's values with spin–orbit coupling are our DFT code's without it, plus the changes that VASP finds in r²SCAN, since our DFT code can't add it with our PAW files that hold 4f electrons in the core."], "structure": {"cell": {"a": 6.902, "b": 8.561, "c": 10.459, "alpha": 88.79, "beta": 86.68, "gamma": 74.96}, "sites": [["Ho", "2i", 0.0028, 0.2648, 0.2634], ["Ho", "2i", 0.4477, 0.4714, 0.3203], ["Te", "2i", 0.1248, 0.3468, 0.6065], ["Te", "2i", 0.1565, 0.8056, 0.1355], ["Te", "2i", 0.2737, 0.395, 0.9813], ["Te", "2i", 0.2916, 0.8808, 0.4706], ["Te", "2i", 0.4332, 0.9043, 0.8036], ["O", "2i", 0.0452, 0.35, 0.0637], ["O", "2i", 0.0599, 0.8196, 0.533], ["O", "2i", 0.0616, 0.0177, 0.1924], ["O", "2i", 0.0629, 0.2682, 0.7804], ["O", "2i", 0.1229, 0.4903, 0.394], ["O", "2i", 0.2359, 0.4959, 0.6844], ["O", "2i", 0.3113, 0.7342, 0.7907], ["O", "2i", 0.3317, 0.7411, 0.269], ["O", "2i", 0.3324, 0.2241, 0.2779], ["O", "2i", 0.3359, 0.5138, 0.1151], ["O", "2i", 0.3422, 0.9841, 0.6246], ["O", "2i", 0.4602, 0.1925, 0.0173], ["O", "2i", 0.4656, 0.6726, 0.4969]], "relaxed_in": "r²SCAN+rVV10", "starting_structure": "a measured one from the Crystallography Open Database"}, "values": {"refractive_index_at_long_wavelengths": 2.08, "electronic_permittivity": 4.34, "refractive_index_at_589_nm": 2.15, "refractive_index_at_589_nm_by_polarisation": {"at 41° from c": 2.11, "at 16° from b": 2.14, "at 38° from a": 2.18}, "birefringence_at_long_wavelengths": 0.062, "birefringence_at_589_nm": 0.07, "abbe_number": 25, "onset_of_direct_absorption_at_1_per_μm_eV": 4.28, "onset_above_band_gap_eV": 0.11, "onset_of_direct_absorption_at_10_per_μm_eV": 4.47, "direct_absorption_at_589_nm_per_μm": 0, "efficiency_of_an_ideal_solar_cell_0.5_μm_thick_by_direct_absorption_percent": 0.0}, "ground_state": {"method": "r²SCAN+rVV10", "program": "our DFT code", "energy_above_hull_meV_per_atom": 6, "magnetic_order_without_4f_moments": "none"}, "notes_on_the_results": {"notes": ["Every transition is moved up by 0.78 eV, which makes the least direct gap 4.27 eV, as in HSE06. The band gap in HSE06 is 4.17 eV, and without phonons nothing is absorbed between the two.", "The transition across r²SCAN+rVV10's least direct gap, at a point near k = (0.48, 0.08, −0.06), is weak: its Kane energy 2|p|²/m is 0.49 eV, as a mean over polarisations. The first transition at that point whose mean Kane energy is 1 eV or more lies 0.93 eV higher.", "Some polarisation reaches 1 per μm at 4.27 eV, and at 4.46 eV all of them do, a spread of 0.19 eV. The first polarisation lies at 40° from c and the last at 28° from b, 87° apart.", "Up to 11 eV, the mean ε₂, smoothed by 0.1 eV, has a peak of 5.5 at 6.6 eV.", "The onsets share the error of HSE06's gap. In our tests on crystals other than halides to which it gave 4 to 6 eV, HSE06 missed 14 measured band gaps by 0.4 eV on average, nearly always too narrow, and 28 edges of absorption by as much, either way."]}, "run_times": {"this_property": ["Our DFT code, HSE06 single point with band energies (40 atoms, 12 k-points, bands at 9 k-points): 13 min on 16 vCPUs (AMD EPYC).", "Our DFT code, r²SCAN+rVV10 single point with independent-particle optics (40 atoms, 32 k-points, 16-point k-mesh for the optics, 325 bands, k·p interpolation between the k-points): 89 s on 16 vCPUs (AMD EPYC).", "Our DFT code, r²SCAN+rVV10 single point with independent-particle optics (40 atoms, 32 k-points, 1 k-point for the optics, 84 empty bands): 44 s on 16 vCPUs (AMD EPYC).", "Together these used 4.1 vCPU-hours."]}}